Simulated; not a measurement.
{"material": "amorphous SiO₂/largely crystalline HfO₂ with an oxide layer of 75% Dy and 25% B", "family": "dipole layers between amorphous silica and largely crystalline hafnia", "design": {"dopant": "Dy", "codopant": "B", "share": 25}, "added_cations_1e14_per_cm2": {"B": 1.81, "Dy": 5.44}, "method": "Learned potentials made this structure. NEP89 quenched the two films, and PET-MAD relaxed them, and then, with every mass set to 25 u, melted the middle of the stack at 5000 K, held it at 3200 K for 4.5 ps, cooled it to 1400 K in 9 ps and then to 100 K, and relaxed it. r²SCAN in our DFT code at 500 eV (PAW, Γ point, dipole correction) then relaxed it for up to 12 steps, towards 0.12 eV/Å. Atoms tagged 0 stayed where the potentials put them, and those tagged 2 moved as one body. The undoped stacks' and crystalline oxides' values were calculated beforehand in our DFT code, with the same PAW files. A threshold shift is the vacuum step of a blank, which is the same stack with a layer of HfO₂, less this stack's. The learned potential is poor for open 4f shells, so it melted Y in place of Dy, and only the DFT relaxation tells the two apart. There Dy is trivalent, with its 4f electrons held in the core, so their levels are left out of the gap.", "check_against_measurements": "This method missed its check: for six elements, differences between mean shifts were 0.32 V off, where 0.25 was allowed and predicting no change gives 0.44. That supports a large change's direction, and not its size. The other quantities are unchecked. No measured shift was compared for B. Measured with Dy alone, in other stacks: about −0.25 V from a 1 nm cap, of which an unknown share reached the interface (Van Elshocht et al., Journal of Vacuum Science and Technology B 27, 209, 2009).", "limits": "There is no silicon channel, gate metal or fixed charge, and the layer was put at the interface by hand. The potentials have no explicit long-range electrostatics. PET-MAD's energies favour large dipoles more than r²SCAN's do, so it probably exaggerates differences between layers. The slab's free faces can set its gap. The melt's height is fixed by an assumed volume for each oxide, which the added thickness mostly repeats.", "note": "This is one small glass. Its step scatters from glass to glass by 0.6 to 1.2 V, depending on the layer, so only the mean of many is a prediction. A state's shares are as our DFT code divides it among the atoms, and another division would give other shares.", "caution": "Some of these results are doubtful; see the notes after them.", "zero_of_the_shifts": "The blank only adds HfO₂ to HfO₂, which should shift nothing, yet its vacuum step lies 0.26 ± 0.05 V from that of the stack with no layer, for an unknown cause. So the zero of these shifts is unsure by about that much, and those from the blank were mostly more negative than the measured ones. This layer's mean shift is negative from the blank and positive from the stack with no layer, so the calculation doesn't show which way it moves a threshold.", "threshold_shift_of_all_cells_V": {"mean": -0.259, "standard_error": 0.069, "cells": 128, "mean_from_the_stack_with_no_layer": 0.006}, "r2SCAN": {"vacuum_step_hafnia_less_silica_eV": -0.942, "slab_gap_eV": 4.045, "highest_filled_state_shares": {"O": 0.94, "Si": 0.0, "Hf": 0.05, "Dy": 0.01, "B": 0.0}, "lowest_empty_state_shares": {"O": 0.42, "Si": 0.0, "Hf": 0.56, "Dy": 0.02, "B": 0.0}, "threshold_shift_V": -1.061, "largest_force_left_eV_per_angstrom": 0.054, "dopants": {"B": {"effective_coordination_number": 2.9, "oxygen_bond_angstrom": 1.372, "share_of_its_oxygens_on_Si": 0.4, "share_of_its_oxygens_on_Hf": 0.2}, "Dy": {"effective_coordination_number": 4.9, "oxygen_bond_angstrom": 2.256, "share_of_its_oxygens_on_Si": 0.2, "share_of_its_oxygens_on_Hf": 0.8}}, "Si_O_Si_bridges": 44, "oxygens_on_one_Si": 8, "O_O_bonds": 0}, "structure_from_the_learned_potentials": {"cell_angstrom": [10.5, 10.5, 30.0], "elements": "O O Si O Si Si Si O O O O Si O O O O O O O Si O Si O Si O Si Si O O Si O Si O O O O O Si O O Si O Si Si O O Si O O O O Si Si O O O Si O Si O O O O O O O O Si O Si Si O Hf O O Hf O Hf O O Hf O Hf O O O O O Hf Hf O O Hf O O O O Hf O O Hf O O O O O O O Hf Hf O O O O Hf O Hf O Hf Hf O O Hf Hf Hf O O Hf O O Hf O Hf O O O O Hf O Hf O O O O O O O O Dy B Dy O O Dy O O Dy B O O O Dy Dy O", "tags": "01110001101101101001010101101101101111000100010111111011000110001001110122111111122221211221121121211211112212212122222112221121222221112211212111111111111111111111", "positions_angstrom": [[1.367, 3.552, 9.322], [1.203, 4.786, 11.549], [6.817, 4.983, 9.824], [4.469, 4.697, 12.344], [2.68, 0.043, 7.526], [1.785, 3.06, 7.825], [7.221, 2.867, 6.21], [3.707, 10.418, 12.634], [8.961, 9.148, 11.345], [1.906, 1.447, 7.758], [6.382, 10.275, 11.662], [2.829, 9.104, 12.241], [5.672, 4.278, 8.913], [9.787, 4.017, 18.758], [5.572, 7.109, 13.225], [3.459, 10.0, 8.872], [3.331, 3.254, 14.113], [0.466, 3.497, 6.9], [2.461, 7.602, 8.852], [1.825, 7.213, 14.368], [6.526, 1.433, 5.809], [9.884, 8.5, 15.569], [8.234, 2.994, 7.562], [7.769, 10.182, 10.788], [9.153, 5.465, 6.832], [5.702, 5.752, 12.418], [9.472, 1.763, 12.101], [6.089, 9.77, 7.043], [8.548, 1.098, 10.946], [5.316, 0.352, 12.791], [8.081, 5.749, 9.151], [0.056, 8.826, 11.098], [0.328, 2.289, 11.408], [5.876, 3.805, 6.423], [8.866, 7.246, 15.093], [0.261, 7.23, 11.19], [6.126, 6.038, 10.863], [1.47, 3.331, 10.92], [10.291, 7.312, 8.146], [7.688, 7.738, 7.621], [4.943, 3.433, 7.734], [8.768, 2.042, 15.752], [8.811, 6.591, 7.953], [9.366, 3.856, 6.68], [3.839, 0.305, 6.379], [3.623, 8.427, 11.002], [5.399, 0.698, 6.775], [2.906, 2.803, 11.466], [8.697, 2.957, 12.864], [9.198, 5.438, 12.143], [0.869, 8.414, 14.969], [0.223, 5.916, 12.109], [8.083, 4.289, 12.244], [5.242, 8.067, 8.833], [7.51, 3.872, 10.786], [2.65, 6.275, 15.348], [3.756, 8.474, 9.404], [8.5, 3.417, 5.291], [6.584, 8.789, 8.21], [5.16, 1.998, 12.672], [0.744, 6.289, 13.584], [1.533, 9.385, 7.23], [3.312, 3.668, 7.523], [7.314, 9.8, 9.259], [5.784, 10.218, 14.192], [0.505, 9.265, 9.623], [5.182, 1.82, 7.966], [9.65, 0.909, 14.995], [6.88, 4.846, 13.168], [3.99, 3.174, 12.637], [1.046, 8.33, 8.409], [1.243, 9.492, 12.027], [8.393, 9.621, 23.175], [4.895, 0.557, 24.702], [5.337, 1.672, 20.348], [1.262, 0.085, 19.269], [8.635, 7.019, 20.716], [5.664, 6.364, 17.805], [6.941, 8.721, 18.874], [5.008, 9.145, 21.113], [10.256, 2.838, 20.382], [10.14, 5.489, 22.894], [1.389, 4.37, 23.179], [3.143, 0.233, 22.89], [3.141, 5.481, 22.884], [7.983, 9.529, 21.082], [10.143, 0.238, 22.882], [6.536, 3.46, 18.511], [3.665, 4.65, 15.924], [6.643, 6.957, 24.276], [1.391, 0.555, 24.703], [1.798, 6.92, 20.56], [4.977, 2.11, 18.102], [1.388, 2.997, 24.653], [4.821, 4.182, 21.078], [5.584, 5.461, 15.864], [4.888, 2.999, 24.657], [6.622, 3.153, 20.542], [3.141, 2.955, 22.697], [0.665, 1.156, 15.555], [8.072, 10.445, 19.362], [8.39, 5.809, 24.709], [4.515, 7.425, 19.351], [1.337, 4.125, 20.973], [0.19, 1.634, 18.509], [1.311, 9.409, 21.097], [10.142, 8.212, 22.696], [6.642, 8.21, 22.692], [6.612, 7.866, 20.626], [10.143, 6.959, 24.281], [4.892, 5.808, 24.698], [6.527, 5.98, 19.746], [10.143, 2.962, 22.695], [8.438, 4.216, 20.987], [3.143, 6.954, 24.272], [3.142, 8.206, 22.688], [10.144, 1.705, 24.277], [6.644, 0.238, 22.885], [6.643, 1.703, 24.28], [3.336, 1.967, 20.83], [8.329, 1.752, 20.243], [8.393, 0.556, 24.703], [1.392, 9.62, 23.174], [3.142, 1.704, 24.281], [8.502, 5.519, 19.323], [3.294, 0.158, 19.948], [8.392, 8.251, 24.649], [3.133, 8.511, 20.472], [4.891, 8.249, 24.646], [8.394, 2.997, 24.651], [4.892, 4.366, 23.178], [6.643, 5.485, 22.887], [8.392, 4.372, 23.181], [3.329, 2.933, 19.13], [10.366, 6.034, 16.558], [7.642, 5.733, 17.473], [1.394, 8.249, 24.647], [4.894, 9.62, 23.174], [6.399, 0.626, 18.163], [10.469, 7.895, 20.561], [1.394, 5.808, 24.704], [10.032, 8.302, 17.164], [6.637, 2.959, 22.7], [10.258, 6.674, 18.832], [5.456, 8.046, 16.661], [2.149, 3.365, 16.463], [1.294, 1.506, 20.791], [2.861, 8.016, 13.428], [3.07, 5.129, 19.936], [10.271, 7.02, 17.535], [7.1, 3.906, 16.135], [2.284, 8.94, 18.621], [3.773, 0.678, 17.189], [6.419, 8.226, 14.757], [4.983, 2.923, 16.256], [3.925, 5.277, 17.85], [2.845, 1.561, 15.481], [9.34, 5.964, 15.586], [9.074, 9.866, 15.32], [8.953, 4.757, 15.233], [9.745, 0.797, 13.364], [4.826, 9.504, 18.138], [0.031, 3.112, 16.875], [9.957, 9.565, 19.381]]}, "structure_after_r2SCAN": {"cell_angstrom": [10.5, 10.5, 30.0], "elements": "O O Si O Si Si Si O O O O Si O O O O O O O Si O Si O Si O Si Si O O Si O Si O O O O O Si O O Si O Si Si O O Si O O O O Si Si O O O Si O Si O O O O O O O O Si O Si Si O Hf O O Hf O Hf O O Hf O Hf O O O O O Hf Hf O O Hf O O O O Hf O O Hf O O O O O O O Hf Hf O O O O Hf O Hf O Hf Hf O O Hf Hf Hf O O Hf O O Hf O Hf O O O O Hf O Hf O O O O O O O O Dy B Dy O O Dy O O Dy B O O O Dy Dy O", "tags": "01110001101101101001010101101101101111000100010111111011000110001001110122111111122221211221121121211211112212212122222112221121222221112211212111111111111111111111", "positions_angstrom": [[1.367, 3.552, 9.322], [1.088, 4.662, 11.557], [6.824, 4.966, 9.837], [4.472, 4.583, 12.376], [2.68, 0.043, 7.526], [1.785, 3.06, 7.825], [7.221, 2.867, 6.21], [3.706, 10.311, 12.726], [8.968, 9.106, 11.322], [1.906, 1.447, 7.758], [6.371, 10.189, 11.67], [2.814, 9.029, 12.268], [5.672, 4.278, 8.913], [9.599, 3.826, 18.773], [5.542, 6.988, 13.289], [3.459, 10.0, 8.872], [3.27, 3.113, 14.101], [0.466, 3.497, 6.9], [2.461, 7.602, 8.852], [1.785, 7.081, 14.368], [6.526, 1.433, 5.809], [9.814, 8.3, 15.574], [8.234, 2.994, 7.562], [7.759, 10.141, 10.799], [9.153, 5.465, 6.832], [5.692, 5.649, 12.457], [9.482, 1.696, 12.089], [6.089, 9.77, 7.043], [8.507, 1.07, 10.954], [5.321, 0.248, 12.825], [8.081, 5.749, 9.151], [0.067, 8.79, 11.097], [0.376, 2.106, 11.37], [5.876, 3.805, 6.423], [8.799, 7.032, 15.126], [0.31, 7.193, 11.187], [6.113, 5.978, 10.902], [1.452, 3.237, 10.913], [10.291, 7.312, 8.146], [7.688, 7.738, 7.621], [4.943, 3.433, 7.734], [8.633, 1.819, 15.767], [8.811, 6.591, 7.953], [9.366, 3.856, 6.68], [3.839, 0.305, 6.379], [3.621, 8.417, 11.001], [5.399, 0.698, 6.775], [2.909, 2.742, 11.434], [8.844, 2.983, 12.818], [9.126, 5.504, 12.119], [0.806, 8.248, 14.991], [0.185, 5.865, 12.093], [8.105, 4.265, 12.233], [5.242, 8.067, 8.833], [7.535, 3.842, 10.768], [2.611, 6.148, 15.349], [3.756, 8.474, 9.404], [8.5, 3.417, 5.291], [6.584, 8.789, 8.21], [5.143, 1.89, 12.679], [0.713, 6.162, 13.578], [1.533, 9.385, 7.23], [3.312, 3.668, 7.523], [7.314, 9.8, 9.259], [5.829, 10.103, 14.206], [0.505, 9.265, 9.623], [5.182, 1.82, 7.966], [9.538, 0.728, 14.984], [6.882, 4.742, 13.168], [3.968, 3.064, 12.646], [1.046, 8.33, 8.409], [1.242, 9.459, 12.038], [8.19, 9.407, 23.21], [4.692, 0.343, 24.738], [5.11, 1.504, 20.379], [1.058, -0.12, 19.28], [8.426, 6.814, 20.762], [5.51, 6.186, 17.833], [6.721, 8.481, 18.905], [4.804, 8.933, 21.146], [10.055, 2.633, 20.395], [9.937, 5.275, 22.929], [1.185, 4.156, 23.214], [2.94, 0.019, 22.926], [2.938, 5.266, 22.92], [7.769, 9.314, 21.117], [9.94, 0.024, 22.918], [6.353, 3.248, 18.533], [3.544, 4.479, 15.952], [6.439, 6.742, 24.311], [1.187, 0.341, 24.739], [1.596, 6.729, 20.583], [4.762, 1.896, 18.146], [1.185, 2.783, 24.688], [4.617, 4.003, 21.109], [5.468, 5.239, 15.92], [4.684, 2.785, 24.692], [6.42, 2.952, 20.577], [2.937, 2.741, 22.732], [0.547, 0.984, 15.54], [7.842, 10.221, 19.408], [8.187, 5.595, 24.745], [4.317, 7.206, 19.388], [1.16, 3.901, 20.991], [0.036, 1.461, 18.507], [1.108, 9.208, 21.12], [9.938, 7.998, 22.732], [6.438, 7.996, 22.728], [6.395, 7.643, 20.665], [9.939, 6.745, 24.317], [4.689, 5.593, 24.734], [6.331, 5.749, 19.778], [9.94, 2.748, 22.731], [8.25, 4.003, 21.018], [2.94, 6.74, 24.307], [2.939, 7.992, 22.723], [9.94, 1.491, 24.312], [6.44, 0.024, 22.921], [6.44, 1.489, 24.316], [3.086, 1.785, 20.857], [8.124, 1.546, 20.25], [8.19, 0.342, 24.738], [1.189, 9.406, 23.21], [2.939, 1.49, 24.316], [8.321, 5.321, 19.37], [3.087, -0.027, 19.979], [8.188, 8.037, 24.684], [2.932, 8.317, 20.503], [4.688, 8.034, 24.682], [8.191, 2.783, 24.686], [4.688, 4.152, 23.213], [6.44, 5.271, 22.922], [8.189, 4.158, 23.216], [3.115, 2.746, 19.15], [10.275, 5.846, 16.622], [7.491, 5.559, 17.52], [1.191, 8.035, 24.683], [4.69, 9.406, 23.21], [6.156, 0.397, 18.223], [10.259, 7.704, 20.61], [1.191, 5.594, 24.74], [9.932, 8.128, 17.173], [6.434, 2.744, 22.735], [10.055, 6.514, 18.876], [5.305, 7.864, 16.662], [1.986, 3.212, 16.423], [1.062, 1.285, 20.814], [2.802, 7.901, 13.416], [2.898, 4.94, 19.962], [10.144, 6.846, 17.579], [6.954, 3.682, 16.274], [2.127, 8.755, 18.624], [3.57, 0.492, 17.193], [6.385, 8.106, 14.827], [4.801, 2.718, 16.301], [3.766, 5.089, 17.869], [2.712, 1.418, 15.472], [9.243, 5.755, 15.66], [9.0, 9.656, 15.262], [8.835, 4.537, 15.364], [9.624, 0.695, 13.348], [4.577, 9.284, 18.141], [-0.125, 2.941, 16.879], [9.744, 9.376, 19.411]]}, "notes_on_the_results": {"known_limit": "Where our DFT code holds a lanthanide's 4f shell in the core, it uses pslibrary's PAW files with an added f projector. That projector was set by agreement with VASP, so a repeat in VASP isn't wholly independent. "}, "run_times": ["melt and quench of 2 cells with the learned potential PET-MAD, 64 runs (164 atoms): 3,274 to 5,510 s each on 4 vCPUs (AMD EPYC).", "r²SCAN relaxation in our DFT code, 128 runs (164 atoms): 138 to 979 s each on 16 vCPUs (AMD EPYC, Intel Xeon).", "HSE06 single point in our DFT code, 4 runs (164 atoms): 504 to 807 s each on 16 vCPUs (AMD EPYC)."]}